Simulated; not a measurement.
{"formula": "Mn2CrO4", "space_group": "C2/c", "property": "Bader charges", "method": {"name": "r²SCAN+U (U = 1.7 eV on Mn and 1 eV on Cr), with Bader's analysis of the density", "program": "our DFT code", "known_error": "In our tests on over 100 crystals, our DFT code's and VASP's mean charges of an element differed by 0.01 e in the median, and by about 0.3 e at most, in perchlorates, where our DFT code's match a calculation with all the electrons."}, "notes": ["Sites are numbered by element in the order of the structure's list, and are given only where an element's atoms differ by 0.05 e or more.", "A Bader charge is not an oxidation state: in a salt it's usually smaller, and in an alloy it also counts how the atoms share the space.", "Our own script averages the atoms' charges, and gives any maximum of the density on a bond between two like atoms of a non-metal or metalloid to those atoms.", "The remaining notes are on the crystal's structure and ground state.", "In our tests on oxides, the gap in r²SCAN with a U missed measured ones by 0.5 eV on average, and was about as often too wide as too narrow.", "r²SCAN+U can choose the wrong magnetic order, or give one to a crystal that really has none."], "values": {"mean_charges_e": {"Mn": 1.66, "Cr": 1.86, "O": -1.29}, "charges_of_unlike_sites_e": {"Mn1": 1.81, "Mn2": 1.51}, "mean_basin_volumes_Å3": {"Mn": 9.9, "Cr": 7.8, "O": 12.3}}, "structure": {"cell": {"a": 8.242, "b": 8.425, "c": 5.975, "beta": 132.25}, "sites": [["Mn", "4c", 0.25, 0.25, 0], ["Mn", "4e", 0, 0.3809, 0.25], ["Cr", "4a", 0, 0, 0], ["O", "8f", 0.0181, 0.2354, -0.001], ["O", "8f", 0.2201, 0.0154, 0.954]], "relaxed_in": "r²SCAN+U (U = 1.7 eV on Mn and 1 eV on Cr)", "starting_structure": "a calculated one from the Materials Project"}, "ground_state": {"method": "r²SCAN+U", "program": "our DFT code", "energy_above_hull_meV_per_atom": 7, "magnetic_order": "antiferromagnetic"}, "run_times": {"this_property": ["Our DFT code, r²SCAN+U single point with Bader charges (14 atoms, 252 k-points, spin-polarised): 66 s on 16 vCPUs (AMD EPYC)."]}}